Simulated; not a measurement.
{"formula": "PbEuI4", "space_group": "C2/m", "property": "relaxed structure and formation energy", "method": {"name": "r²SCAN+rVV10", "program": "dft", "known_error": "On layered crystals in our tests, it missed measured formation enthalpies by 0.08 eV per atom and volumes by 1.9% on average. Its competing phases and elements may have used any of our builds. Put on one zero, their energies agreed within 0.13 meV per atom in nine of ten, but about one magnetic run in fifty ended in another state."}, "notes": ["A learned potential took the relaxation's first steps, and DFT finished it. No distortion of lower symmetry was looked for, except any that an order of spins or orbitals brings, so the crystal may be unstable against one.", "The values with spin–orbit coupling rest on a further run, with no atom moved and the spins started along c. All the others leave it out. In our tests on four compounds of Pb, formation energies lay 0.12 eV per atom below measured enthalpies on average without the coupling, and 0.03 below with it.", "The hull is built from a list of measured and predicted phases of these elements, in the same method. Most of those were relaxed by a learned potential and then loosely by DFT, which in a few left the potential's cell as it was.", "Without spin–orbit coupling, which lowers free atoms of Tl, Pb, Bi and Po, the cohesive energy is too high.", "A label such as I1 counts that element's sites, in the structure's order.", "r²SCAN can make the volume of a compound of divalent Eu 5% too small.", "Its two gaps alone don't show whether spin–orbit coupling has inverted the bands.", "With spin–orbit coupling a gap in r²SCAN+rVV10 is usually too narrow, unless the bands are inverted, so it needn't be nearer the real one than the gap without.", "r²SCAN+rVV10 can choose the wrong magnetic order, or give one to a crystal that really has none."], "caution": "Some of these results are doubtful; see the notes after them.", "structure": {"cell": {"a": 16.109, "b": 4.602, "c": 8.003, "beta": 119.67}, "sites": [["Pb", "2a", 0, 0, 0], ["Eu", "2d", 0, 0.5, 0.5], ["I", "4i", 0.131, 0, 0.7977], ["I", "4i", 0.368, 0, 0.7011]], "relaxed_in": "r²SCAN+rVV10", "before_relaxation": {"source": "a calculated one, made by putting other elements into a structure from the Materials Project or the Crystallography Open Database and relaxing it with the learned potential PET-OMat", "space_group": "C2/m", "cell": {"a": 17.08, "b": 4.726, "c": 8.223, "beta": 118.61}, "sites": [["Pb", "2a", 0, 0, 0], ["Eu", "2d", 0, 0.5, 0.5], ["I", "4i", 0.1198, 0, 0.7858], ["I", "4i", 0.379, 0, 0.7109]]}}, "values": {"formation_energy_eV_per_atom": -1.29, "energy_above_hull_meV_per_atom": 4, "cohesive_energy_eV_per_atom": 3.18, "band_gap_eV": 0.75, "gap_is_direct": false, "least_direct_gap_eV": 0.79, "density_g_per_cm3": 5.58, "volume_Å3_per_atom": 42.96, "magnetic_order": "ferromagnetic", "kind_of_order_is_decided_in_this_method": false, "net_moment_μB_per_formula_unit": 7.0, "formation_energy_with_spin_orbit_eV_per_atom": -1.235, "band_gap_with_spin_orbit_eV": 0.11, "dimensions_of_bonding": 2, "is_polar": false, "nearest_neighbours_Å": {"Eu–I": 3.23, "Pb–I": 3.23}, "neighbours": {"Pb": "6 I (2 at 3.23 and 4 at 3.24 Å) [PbI₆ octahedron]", "Eu": "6 I (4 at 3.23 and 2 at 3.24 Å) [EuI₆ octahedron]", "I1": "2 Eu at 3.23 Å and 1 Pb at 3.23 Å", "I2": "1 Eu at 3.24 Å and 2 Pb at 3.24 Å"}, "lowest_mixture_of_other_formulas": [{"formula": "EuI2", "space_group": "Pnma", "share_of_atoms": 0.5, "formation_energy_eV_per_atom": -1.856, "structure_is_from": "the Materials Project"}, {"formula": "PbI2", "space_group": "P6_3mc", "share_of_atoms": 0.5, "formation_energy_eV_per_atom": -0.732, "structure_is_from": "the Materials Project"}], "energy_above_that_mixture_meV_per_atom": 4}, "notes_on_the_results": {"notes": ["Another state ties with parallel spins, which are shown by convention.", "Through its 6 I, Pb shares edges with 2 Pb and 4 Eu. Through its 6 I, Eu shares edges with 4 Pb and 2 Eu.", "The strongest bonds, judged by their lengths, form layers, and the shortest contact between those is I–I at 4.24 Å.", "The formation energy is relative to fcc Pb, distorted bcc Eu (antiferromagnetic in r²SCAN+rVV10) and solid I₂.", "Another structure of this formula, one built by analogy with a form of CaPbI₄, in space group P2/m, is level with the crystal, and has nearly the same volume.", "The magnetic order is undecided, since the lowest states are too close to rank with confidence.", "The band gap runs from the top of the valence bands at Γ in the majority spin to the bottom of the conduction bands at the zone-boundary point k = (1, 0, 0) in the other. The least direct gap within one spin lies at the zone-boundary point k = (1, 0, 0). r²SCAN puts europium's filled 4f states too high, so the real gap may be much wider than r²SCAN's. Here k is in the reciprocal axes of the conventional cell."]}, "run_times": {"relaxation_and_ground_state": ["r²SCAN+rVV10 single point, 7 runs (spin-polarised): from 13 s (6 atoms, 48 k-points, light settings) to 27 s (6 atoms, 72 k-points, light settings) on 4 vCPUs (Intel Xeon), summing to 2.5 min.", "r²SCAN+rVV10 single point, 5 runs (spin-polarised): from 7 s (12 atoms, 36 k-points, light settings) to 17 s (6 atoms, 192 k-points) on 16 vCPUs, summing to 59 s.", "r²SCAN+rVV10 relaxation, 5 runs (spin-polarised): from 9 s (6 atoms, 80 k-points, 2 steps) to 24 s (12 atoms, 100 k-points, 2 steps) on 16 vCPUs (Intel Xeon), summing to 83 s.", "r²SCAN+rVV10 single point with band energies, 2 runs (6 atoms, 200 k-points, spin-polarised): 13 s (bands at 16 k-points) and 31 s (bands at 157 k-points) on 16 vCPUs (Intel Xeon).", "r²SCAN+rVV10 single point with band energies (6 atoms, 48 k-points, bands at 13 k-points, spin-polarised): 24 s on 4 vCPUs (Intel Xeon).", "r²SCAN+rVV10+SOC single point with band energies, 2 runs (6 atoms, 48 k-points): 15 s (bands at 13 k-points) and 33 s (with a search for the band edges over many further k-points) on 16 vCPUs (Intel Xeon).", "Together these used 74 vCPU-minutes."]}}